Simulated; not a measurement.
{"formula": "InAsO4", "space_group": "I4_1/amd", "property": "phonon spectrum", "method": {"name": "harmonic phonons by finite displacements in r²SCAN", "program": "The DFT code for the forces and phonopy 4.13 for the interpolation, with our own scripts for the force constants and sums", "known_error": "In our tests of r²SCAN on insulators without moments, the highest optical frequency at Γ, without any longitudinal shift, was typically 1.3% from the measured one (91 crystals) and the entropy at 298 K 1.2% (62), with nine in ten within about 6 and 4%, but one soft polar mode was 30% too low."}, "notes": ["The force constants are from frozen waves at 4 distinct wavevectors, on a superlattice that is at least 11 Å across.", "The LO–TO splitting is from Born charges and ε∞ found by perturbation theory with r²SCAN.", "The optical frequencies at Γ are without the shift of the longitudinal modes.", "The sums over the modes are given whether or not the crystal survives to each temperature, and leave out anharmonicity and thermal expansion.", "An instability between the calculated wavevectors could be missed, as could a weak one to a uniform strain.", "The Debye temperature is that of a Debye spectrum with the same mean frequency, and can lie far from the usual one, which rests on the sound waves.", "The dispersion's lines are in the reciprocal axes of the conventional cell, and run from Γ up to the wave that doubles the primitive cell. A point with * is interpolated, which is least sure for the lowest branches, and can make a real mode imaginary. At ζ = 0 the longitudinal modes have their shift for that direction.", "Wavevectors q are in the reciprocal axes of the conventional cell.", "The remaining notes are on the crystal's structure and ground state.", "The gap in r²SCAN is typically 20 to 30% too narrow, by our tests."], "values": {"has_imaginary_modes": false, "highest_frequency_cm-1": 944, "optical_frequencies_at_gamma_cm-1": [75, 117, 117, 130, 143, 143, 187, 187, 196, 199, 220, 240, 240, 272, 296, 296, 322, 322, 330, 415, 422, 422, 459, 480, 531, 775, 775, 842, 842, 853, 869, 878, 892], "highest_longitudinal_frequency_at_gamma_cm-1": 927, "frequencies_at_zone_boundary_cm-1": {"q = (0, 0, 1)": [71, 71, 112, 112, 124, 124, 178, 178, 187, 187, 196, 196, 250, 250, 253, 253, 256, 256, 268, 268, 326, 326, 427, 427, 441, 441, 516, 516, 771, 771, 849, 849, 870, 870, 910, 910], "q = (1/2, 0, 1/2)": [83, 88, 116, 117, 120, 124, 142, 144, 176, 194, 198, 207, 225, 228, 229, 246, 267, 268, 274, 300, 348, 366, 389, 407, 436, 482, 510, 518, 777, 803, 809, 840, 860, 880, 885, 941], "q = (1/2, 1/2, 0)": [99, 99, 125, 125, 146, 146, 156, 156, 172, 172, 182, 182, 213, 213, 238, 238, 256, 256, 286, 286, 360, 360, 395, 395, 457, 457, 514, 514, 781, 781, 870, 870, 880, 880, 885, 885]}, "dispersion_cm-1": {"(ζ, 0, 0)": {"ζ = 0": [0, 0, 0, 75, 117, 117, 130, 143, 143, 187, 196, 199, 220, 230, 240, 240, 272, 296, 309, 322, 330, 361, 415, 422, 422, 459, 480, 531, 775, 842, 842, 853, 869, 878, 883, 892], "ζ = 1/2*": [46, 76, 112, 115, 140, 143, 148, 155, 172, 184, 187, 191, 220, 221, 237, 242, 256, 267, 292, 300, 324, 366, 399, 427, 436, 459, 502, 526, 775, 799, 847, 851, 871, 883, 892, 907], "ζ = 1": [71, 71, 112, 112, 124, 124, 178, 178, 187, 187, 196, 196, 250, 250, 253, 253, 256, 256, 268, 268, 326, 326, 427, 427, 441, 441, 516, 516, 771, 771, 849, 849, 870, 870, 910, 910]}, "(ζ, ζ, 0)": {"ζ = 0": [0, 0, 0, 75, 117, 117, 130, 143, 143, 187, 196, 199, 220, 230, 240, 240, 272, 296, 309, 322, 330, 361, 415, 422, 422, 459, 480, 531, 775, 842, 842, 853, 869, 878, 883, 892], "ζ = 1/4*": [54, 67, 90, 104, 120, 128, 136, 160, 162, 177, 189, 208, 217, 223, 228, 232, 262, 288, 291, 314, 334, 371, 392, 417, 432, 473, 487, 528, 772, 810, 851, 873, 876, 879, 881, 891], "ζ = 1/2": [99, 99, 125, 125, 146, 146, 156, 156, 172, 172, 182, 182, 213, 213, 238, 238, 256, 256, 286, 286, 360, 360, 395, 395, 457, 457, 514, 514, 781, 781, 870, 870, 880, 880, 885, 885]}, "(0, 0, ζ)": {"ζ = 0": [0, 0, 0, 75, 117, 117, 130, 143, 143, 187, 187, 196, 199, 240, 240, 272, 296, 296, 310, 322, 322, 330, 415, 422, 422, 480, 530, 531, 775, 775, 842, 842, 869, 878, 892, 927], "ζ = 1/2*": [74, 74, 93, 93, 109, 126, 126, 149, 177, 204, 205, 210, 210, 219, 249, 249, 264, 287, 287, 307, 348, 348, 405, 405, 418, 491, 515, 520, 775, 775, 839, 839, 860, 872, 880, 944], "ζ = 1": [71, 71, 112, 112, 124, 124, 178, 178, 187, 187, 196, 196, 250, 250, 253, 253, 256, 256, 268, 268, 326, 326, 427, 427, 441, 441, 516, 516, 771, 771, 849, 849, 870, 870, 910, 910]}}, "density_of_states": {"bin_width_cm-1": 50, "percent_of_modes": [0, 5, 13, 13, 11, 11, 4, 4, 6, 3, 5, 0, 0, 0, 0, 5, 5, 9, 3]}, "mean_frequency_cm-1": 388, "mean_frequency_by_element_cm-1": {"In": 160, "As": 334, "O": 459}, "debye_temperature_of_the_mean_frequency_K": 745, "widest_gap_cm-1": 240, "branch_groups": [{"branches": 28, "range_cm-1": [0, 531], "kinetic_energy_percent": {"O": 61, "In": 21, "As": 18}}, {"branches": 8, "range_cm-1": [771, 944], "kinetic_energy_percent": {"O": 88, "As": 12}}], "zero_point_energy_meV_per_atom": 72.2, "vibrational_free_energy_meV_per_atom": {"50 K": 72, "100 K": 71, "200 K": 61, "298 K": 44, "600 K": -43, "1000 K": -212}, "vibrational_entropy_J_per_K_mol_atoms": {"50 K": 1.2, "100 K": 5.0, "200 K": 13.2, "298 K": 19.8, "600 K": 34.3, "1000 K": 46.3}, "isochoric_heat_capacity_J_per_K_mol_atoms": {"50 K": 3.0, "100 K": 8.5, "200 K": 14.9, "298 K": 18.4, "600 K": 22.6, "1000 K": 24.0}, "isochoric_specific_heat_at_298_K_J_per_g_K": 0.434, "mean_on_site_force_constant_N_per_m": {"In": 211, "As": 775, "O": 270}, "rms_displacement_along_one_axis_at_298_K_Å": {"In": 0.068, "As": 0.065, "O": 0.095}, "rms_displacement_along_one_axis_at_0_K_Å": {"In": 0.033, "As": 0.034, "O": 0.06}, "rms_displacement_by_axis_at_298_K_Å": {"In": {"c": 0.065, "perpendicular to c": 0.07}, "As": {"c": 0.054, "perpendicular to c": 0.069}, "O": {"c": 0.079, "perpendicular to c": 0.102}}}, "measured": ["Measured on InAsO4 (phase not stated): heat capacity 119.32 J/(mol K) (298 K).", "Measured on InAsO4 (phase not stated): heat capacity 119.32 J/(mol K), or 19.887 J/(K·mol of atoms) (298 K)."], "structure": {"origin_choice": 2, "cell": {"a": 6.836, "c": 6.202}, "sites": [["In", "4a", 0, 0.75, 0.125], ["As", "4b", 0, 0.25, 0.375], ["O", "16h", 0, 0.0659, 0.1934]], "relaxed_in": "r²SCAN", "starting_structure": "a calculated one from the Alexandria database"}, "ground_state": {"method": "r²SCAN", "program": "dft", "energy_above_hull_meV_per_atom": 36, "magnetic_order": "none"}, "notes_on_the_results": {"notes": ["The zone's boundary is listed only where a wave doubles the cell. The softest mode there has 58% of its kinetic energy on In, 25% on As and 18% on O, and moves the atoms mostly perpendicular to c. In moves furthest.", "The remaining notes are on the crystal's structure and ground state.", "The crystal lies 36 meV per atom above another structure of this formula, one from our own calculations in space group Pbcn."]}, "run_times": {"this_property": ["r²SCAN single point, 9 runs (12 atoms, 128 k-points): 12 to 29 s each on 4 vCPUs (Intel Xeon), summing to 3.6 min.", "r²SCAN single point, 19 runs (24 atoms, 64 k-points): 6 to 23 s each on 16 vCPUs, summing to 4.2 min.", "r²SCAN DFPT permittivity and Born charges with their ground state (12 atoms, 5×5×5 k-mesh, further k-points of its own for the field's response): 19 s on 16 vCPUs (Intel Xeon).", "phonopy, phonon spectrum and thermal properties from given force constants (12 atoms): 2 s on 4 vCPUs (AMD EPYC).", "phonopy, phonon density of states from given force constants (12 atoms): 2 s on 4 vCPUs (AMD EPYC).", "phonopy, phonon dispersion from given force constants (12 atoms): 2 s on 4 vCPUs (AMD EPYC).", "Together these used 87 vCPU-minutes."]}}